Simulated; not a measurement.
{"formula": "Ag2GeO3", "space_group": "P2_12_12_1", "property": "point defect", "of": {"defect": "V on Ge's site"}, "method": {"name": "DD-RSH-CAM supercell at one k-point, with the atoms held where r²SCAN left them after a search in PBEsol, and corrected for its size", "program": "VASP 6.6.1, with our DFT code for the band gap and the permittivities, and pydefect 0.10.1 for the correction", "known_error": "Only four levels of V to Ni in semiconductors were checked, which were 0.5 eV from measured ones on average and up to 1.2."}, "notes": ["Those differ slightly, which adds to the error of any difference between the runs, and can by itself fail a check.", "Where V has a partly filled d or f shell, its levels are less sure, since its structures and spins are r²SCAN's, and a hybrid too can misplace such a shell.", "Only the nearest neighbours are listed, so longer bonds may be left out.", "The remaining notes are on the crystal's structure and ground state.", "r²SCAN puts Cu's and Ag's filled d levels too high, so such a compound's gap is typically 0.8 to 1.5 eV too narrow, and can close."], "caution": "Some of these results are doubtful; see the notes after them.", "structure": {"cell": {"a": 4.655, "b": 6.985, "c": 10.569}, "sites": [["Ag", "4a", 0.0174, 0.1039, 0.2729], ["Ag", "4a", 0.0905, 0.1292, 0.6245], ["Ge", "4a", 0.019, 0.6319, 0.5646], ["O", "4a", 0.1516, 0.9154, 0.959], ["O", "4a", 0.1945, 0.6436, 0.7107], ["O", "4a", 0.2279, 0.3282, 0.9404]], "relaxed_in": "r²SCAN", "starting_structure": "a calculated one from the Materials Project"}, "values": {"host_band_gap_eV": 2.11, "stable_charges": [1, 0], "transition_levels": [{"charges": "+1/0", "above_valence_band_eV": 2.02, "below_conduction_band_eV": 0.09, "kind": "shallow donor"}]}, "ground_state": {"method": "r²SCAN", "program": "our DFT code", "energy_above_hull_meV_per_atom": 15, "magnetic_order": "none"}, "notes_on_the_results": {"notes": ["Charges from +1 to −1 were calculated, in a supercell of 96 atoms whose images lie 11.6 Å apart. There, at one mean-value k-point, away from Γ, VASP relaxed eleven defect structures with PBEsol, and then, with r²SCAN, the best at each charge that the defect held. A relaxation stops, often at its first step in the second functional, once it is predicted to gain under 4 meV more in the first or 8 meV in the second, and that gain is counted. One that runs out of steps may have up to 50 meV left. The size correction (after Kumagai and Oba) uses a static permittivity of 9.2 to 9.7 by axis, from our DFT code's perturbation theory with r²SCAN. That functional gives this crystal a direct gap of only 0.51 eV, so the permittivity is a rough one, from a coarse k-mesh that avoids the points of high symmetry.", "VASP then ran DD-RSH-CAM on two of the defect's structures and on the perfect cell, with the atoms held. Those are the states that were stable in r²SCAN or might become so, and the hybrid hasn't tested any other charge. The valence-band top is the perfect cell's highest level, moved by r²SCAN's step from its k-point to the true top, and the gap of 2.1 eV is DD-RSH-CAM's by our DFT code. DD-RSH-CAM's share of exact exchange falls from 100% at short range to 19% at long range, which is the inverse of the crystal's electronic permittivity, and is half way between at 0.4 Å.", "As the Fermi level rises through the gap, the defect's charge goes from +1 to 0. (+1/0) is shallow: no deeper state of its electron was found, and a hydrogen-like model with a calculated band mass of 0.55 free-electron masses binds it by roughly 0.085 eV. No negative state was found to be stable in the gap.", "Counting from the valence-band top, the study from r²SCAN's energies, in HSE06's gap of 1.3 eV, has (+1/0) shallow, about 0.085 eV from the conduction-band bottom by a hydrogen-like model.", "At a charge of +1, it has 4 O at 1.69 to 1.78 Å, where Ge had 4 O at 1.73 to 1.79 Å.", "In DD-RSH-CAM some of the charge is in a band at a charge of 0, so that state is left out.", "At a charge of +1, DD-RSH-CAM leaves a force of 1.0 eV/Å, net of any in the perfect cell, on an atom, so that state might gain up to some tenths of an eV by relaxing.", "These further numbers aren't settled. A state at a charge of 0 isn't counted, since some of the charge is in a band. If it is counted, then by DD-RSH-CAM's own states, at +1 and 0, (+1/0) lies 0.07 eV inside the conduction band. The energy of so spread an electron depends on the cell. At its one k-point, the perfect crystal's lowest empty level lies 0.60 eV above the conduction-band bottom, and the electron gains up to 0.30 eV by exchange with itself.", "A shallow level's depth isn't the hybrid's own, since the model takes its mass and permittivity from the study in r²SCAN. In our tests on nine oxides of Zn, Cd or main-group metals, DD-RSH-CAM's gap was always wider than the measured one, by 0.7 eV on average. So this gap may be too wide, and levels may lie nearer one edge or both than is given."]}, "run_times": {"this_property": ["Our DFT code, r²SCAN DFPT permittivity and Born charges with their ground state (24 atoms, 120 k-points, 440-point k-mesh for the density and further k-points of its own for the field's response): 12 min on 16 vCPUs (Intel Xeon).", "Our DFT code, RPA@r²SCAN dielectric matrix at one q-point with its ground state (24 atoms, 2 k-points, 1,433 empty bands, 150 eV screening cutoff): 34 s on 16 vCPUs (AMD EPYC).", "Our DFT code, DD-RSH-CAM single point (24 atoms, 64 k-points): 3.1 min on 32 vCPUs (Intel Xeon).", "Our DFT code, DD-RSH-CAM's screened stand-in single point with band energies (24 atoms, 64 k-points, bands at 1 k-point): 1.9 min on 32 vCPUs (AMD EPYC).", "Our DFT code, r²SCAN single point (24 atoms, 36 k-points): 24 s on 4 vCPUs (AMD EPYC).", "Our DFT code, HSE06 single point with band energies (24 atoms, 64 k-points, bands at 1 k-point): 2.7 min on 32 vCPUs (AMD EPYC).", "Our DFT code, r²SCAN single point with band energies (24 atoms, 64 k-points, bands at 4 k-points): 1.7 min on 4 vCPUs (Intel Xeon).", "Our DFT code, r²SCAN DFPT permittivity and Born charges with their ground state (24 atoms, 30 k-points): 5.7 min on 16 vCPUs (AMD EPYC).", "Our DFT code, r²SCAN DFPT Γ-point phonons with their ground state (24 atoms, 30 k-points): 79 min on 16 vCPUs (AMD EPYC).", "pydefect, finite-size charge corrections, 10 runs: 2 to 3 s each on 4 vCPUs (AMD EPYC), summing to 21 s.", "Its runs, timed or not, include those on the perfect crystal, and the semilocal search for the defect's structures."]}}